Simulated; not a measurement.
{"formula": "Ba3Sn5", "space_group": "Cmcm", "property": "surface energy and work function", "of": {"face": "(1 1 0)", "termination": "Sn, with Sn at 0.30 Å and 2 Ba at 1.07 Å beneath it as cut"}, "method": {"name": "r²SCAN on a slab", "program": "dft", "known_error": "In our r²SCAN tests, work functions were 0.2 eV too low on average and up to 0.7 (37 faces of 16 crystals), and five elements' mean surface energies within 21% of measurement; compounds' are untested."}, "notes": ["The surface stress is rough: in our test on one face of a metal, it went from 0.8 to 1.9 N/m with the mesh and the thickness.", "The cut breaks 19.8 Ba–Sn (3.65 to 3.85 Å) bonds per nm², for the two new faces together.", "The slab is bare and stoichiometric. A learned potential (PET-OMat) chose its cut and starting positions, from which r²SCAN relaxed it. A reconstruction may have been missed, and no other thickness was tried.", "The values leave out spin–orbit coupling."], "structure": {"cell": {"a": 11.116, "b": 9.123, "c": 11.231}, "sites": [["Ba", "4c", 0, 0.1506, 0.25], ["Ba", "8e", 0.2946, 0, 0], ["Sn", "4c", 0, 0.5542, 0.25], ["Sn", "8f", 0, 0.194, 0.5618], ["Sn", "8g", 0.1906, 0.7876, 0.25]], "relaxed_in": "r²SCAN", "starting_structure": "a measured one from the Crystallography Open Database", "slab": {"atoms": 32, "thickness_A": 14.1, "surface_cell": {"a": 7.19, "b": 11.23, "gamma": 90.0}}}, "values": {"surface_energy_J_per_m2": 0.48, "work_function_eV": 2.93, "tensile_surface_stress_averaged_over_directions_N_per_m": 0.0, "outer_atoms_move_out_from_slab_middle_A": {"Sn": 0.1}}, "ground_state": {"method": "r²SCAN", "program": "dft", "energy_above_hull_meV_per_atom": 11, "magnetic_order": "none"}, "notes_on_the_results": {"notes": ["Another cut of this face gives 0.6 J/m²."]}, "run_times": {"this_property": ["The learned potential PET-OMat, first guess at the structure, which DFT may not use (16 atoms): 8 s on 4 vCPUs (AMD EPYC).", "The learned potential PET-OMat, screening and relaxations of candidate slabs, 3 runs (at most 112 atoms): from 26 s (1 face) to 4.1 min (14 faces) on 16 vCPUs (Intel Xeon), summing to 5.2 min.", "r²SCAN relaxation in a fixed cell (32 atoms, 18 k-points, cell with vacuum, 5 steps): 51 s on 16 vCPUs (AMD EPYC).", "r²SCAN relaxation in a fixed cell (32 atoms, 24 k-points, cell with vacuum, 5 steps): 4 s on one H100 GPU.", "r²SCAN single point (32 atoms, 40 k-points, cell with vacuum): 4 s on one H100 GPU.", "r²SCAN single point, 3 runs: from 3.1 min (16 atoms, 440 k-points) to 4.4 min (32 atoms, 40 k-points, cell with vacuum) on 4 vCPUs (Intel Xeon), summing to 11 min.", "r²SCAN relaxation in a fixed cell, 4 runs (cell with vacuum): from 74 s (16 atoms, 36 k-points, 5 steps) to 3.0 min (32 atoms, 18 k-points, 9 steps) on 16 vCPUs, summing to 7.6 min.", "r²SCAN single point, 6 runs: from 32 s (16 atoms, 384 k-points) to 4.5 min (32 atoms, 32 k-points, cell with vacuum) on 16 vCPUs (Intel Xeon), summing to 10 min.", "Together these used 7.1 vCPU-hours and 9 s of an H100.", "These runs were for 6 cuts of its faces together."]}}